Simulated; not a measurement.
{"material": "amorphous SiO₂/largely crystalline HfO₂ with an oxide layer of 50% Ta and 50% Y", "family": "dipole layers between amorphous silica and largely crystalline hafnia", "design": {"dopant": "Y", "codopant": "Ta", "share": 50}, "added_cations_1e14_per_cm2": {"Ta": 3.63, "Y": 3.63}, "method": "Learned potentials made this structure. NEP89 quenched the two films, and PET-MAD relaxed them, and then, with every mass set to 25 u, melted the middle of the stack at 5000 K, held it at 3200 K for 4.5 ps, cooled it to 1400 K in 9 ps and then to 100 K, and relaxed it. r²SCAN at 500 eV (PAW, Γ point, dipole correction) then relaxed it for up to 12 steps, towards 0.12 eV/Å. Atoms tagged 0 stayed where the potentials put them, and those tagged 2 moved as one body. The undoped stacks' and crystalline oxides' values were calculated beforehand in the DFT code, with the same PAW files. A threshold shift is the vacuum step of a blank, which is the same stack with a layer of HfO₂, less this stack's.", "check_against_measurements": "This method missed its check: for six elements, differences between mean shifts were 0.32 V off, where 0.25 was allowed and predicting no change gives 0.44. That supports a large change's direction, and not its size. The other quantities are unchecked. Measured with Y alone, in other stacks: −0.14 V for 0.1 nm of its oxide, and −0.22 V for 0.7 nm (Zheng et al., IEEE Transactions on Electron Devices, 2022).", "limits": "There is no silicon channel, gate metal or fixed charge, and the layer was put at the interface by hand. The potentials have no explicit long-range electrostatics. PET-MAD's energies favour large dipoles more than r²SCAN's do, so it probably exaggerates differences between layers. The slab's free faces can set its gap. The melt's height is fixed by an assumed volume for each oxide, which the added thickness mostly repeats.", "note": "This is one small glass. Its step scatters from glass to glass by 0.6 to 1.2 V, depending on the layer, so only the mean of many is a prediction. A state's shares are as the DFT code divides it among the atoms, and another division would give other shares.", "zero_of_the_shifts": "The blank only adds HfO₂ to HfO₂, which should shift nothing, yet its vacuum step lies 0.26 ± 0.05 V from that of the stack with no layer, for an unknown cause. So the zero of these shifts is unsure by about that much, and those from the blank were mostly more negative than the measured ones. This layer's mean shift is negative from the blank and positive from the stack with no layer, so the calculation doesn't show which way it moves a threshold.", "threshold_shift_of_all_cells_V": {"mean": -0.255, "standard_error": 0.076, "cells": 125, "mean_from_the_stack_with_no_layer": 0.014}, "r2SCAN": {"vacuum_step_hafnia_less_silica_eV": -0.133, "slab_gap_eV": 3.537, "highest_filled_state_shares": {"Si": 0.0, "O": 0.95, "Hf": 0.05, "Y": 0.0, "Ta": 0.0}, "lowest_empty_state_shares": {"Si": 0.0, "O": 0.33, "Hf": 0.06, "Y": 0.0, "Ta": 0.61}, "threshold_shift_V": -1.134, "largest_force_left_eV_per_angstrom": 0.105, "dopants": {"Ta": {"effective_coordination_number": 5.0, "oxygen_bond_angstrom": 1.935, "share_of_its_oxygens_on_Si": 0.0, "share_of_its_oxygens_on_Hf": 0.83}, "Y": {"effective_coordination_number": 5.41, "oxygen_bond_angstrom": 2.27, "share_of_its_oxygens_on_Si": 0.44, "share_of_its_oxygens_on_Hf": 0.61}}, "Si_O_Si_bridges": 45, "oxygens_on_one_Si": 6, "O_O_bonds": 0}, "structure_from_the_learned_potentials": {"cell_angstrom": [10.5, 10.5, 29.0], "elements": "Si O Si O O O O O O Si O O Si O O O Si O O O Si O O O Si O O O O O Si O Si Si Si Si Si Si O O O O O Si Si O O O Si O O Si O Si Si O O Si O Si O O O O Si O O O O O Si O O O O Hf O O O O Hf O O Hf O Hf Hf O O O O O Hf O Hf O Hf O Hf Hf Hf O Hf O Hf O Hf O Hf O O Hf O O Hf O Hf O O O O O O Hf Hf Hf Hf O O O O Hf O O O O O O O O O Hf O O Y Ta O O Ta O O O O Y O O Y O O Ta O O O O Y O O Ta", "tags": "110101100111101110000000111110101111000111001001001010011001101110010001122221121222121211112112111212122211222112112211121112211222222211112212111111111111111111111111", "positions_angstrom": [[8.651, 5.233, 11.007], [8.787, 1.277, 12.584], [9.562, 9.841, 6.406], [10.222, 8.717, 12.219], [8.583, 8.67, 5.798], [9.936, 4.269, 10.784], [0.897, 2.11, 11.775], [3.155, 3.699, 7.962], [9.185, 4.072, 5.702], [3.281, 5.502, 11.404], [2.354, 0.546, 9.813], [9.764, 0.07, 10.528], [7.769, 7.434, 9.478], [2.905, 9.26, 7.694], [3.643, 8.863, 10.3], [5.865, 3.28, 10.029], [2.53, 9.505, 9.318], [1.441, 1.63, 7.397], [7.373, 2.01, 5.881], [2.531, 6.176, 7.412], [7.741, 3.559, 6.333], [5.068, 5.57, 7.691], [2.299, 7.861, 5.471], [6.284, 1.317, 8.153], [2.24, 1.847, 10.772], [1.624, 2.97, 9.726], [9.168, 8.133, 9.837], [4.651, 4.756, 11.924], [7.112, 10.274, 11.161], [8.574, 0.166, 7.423], [6.608, 8.858, 11.783], [7.752, 3.458, 7.988], [3.594, 8.578, 11.923], [6.946, 2.52, 9.06], [5.914, 3.766, 11.595], [8.4, 0.765, 11.107], [7.122, 0.737, 6.896], [2.515, 6.272, 5.794], [0.587, 4.054, 7.417], [2.637, 9.469, 12.862], [5.999, 2.785, 12.875], [3.394, 5.606, 9.802], [2.121, 0.061, 5.493], [1.067, 1.28, 5.828], [9.126, 7.687, 12.977], [4.037, 5.784, 5.317], [10.129, 0.573, 5.494], [1.132, 8.797, 9.8], [3.575, 5.255, 8.246], [0.416, 9.106, 6.918], [7.438, 4.446, 11.793], [7.108, 8.424, 6.497], [9.106, 6.39, 12.012], [5.492, 5.781, 6.131], [1.964, 9.177, 6.368], [6.631, 7.771, 10.573], [5.136, 8.846, 12.422], [1.657, 3.068, 8.134], [7.347, 8.009, 8.057], [0.56, 3.762, 11.857], [8.071, 5.835, 9.614], [6.373, 9.893, 6.338], [3.233, 6.97, 12.075], [1.949, 4.658, 11.885], [10.251, 9.031, 10.58], [0.985, 2.749, 5.119], [1.237, 5.369, 5.246], [8.054, 1.963, 10.094], [6.233, 7.219, 5.865], [6.572, 4.59, 5.805], [0.334, 4.105, 5.816], [7.684, 8.437, 12.915], [1.632, 7.658, 17.484], [2.445, 8.105, 22.06], [0.682, 3.172, 23.875], [4.194, 6.992, 22.347], [5.94, 5.585, 21.861], [0.86, 1.418, 19.941], [2.208, 10.441, 17.288], [7.698, 0.365, 23.812], [6.189, 0.471, 19.656], [4.19, 3.176, 23.874], [0.689, 0.363, 23.818], [4.188, 1.741, 22.349], [7.173, 1.286, 17.932], [0.694, 6.989, 22.354], [9.171, 7.907, 19.187], [7.686, 3.175, 23.871], [7.234, 4.299, 19.915], [9.753, 0.619, 17.499], [9.387, 2.846, 18.916], [9.224, 5.854, 18.25], [9.437, 4.324, 23.448], [4.943, 2.625, 16.433], [9.318, 0.614, 19.552], [2.433, 0.328, 21.864], [9.124, 4.787, 19.908], [9.343, 8.092, 17.182], [9.154, 6.204, 16.127], [2.436, 4.324, 23.449], [2.996, 0.269, 19.145], [5.938, 2.856, 22.054], [0.438, 9.484, 17.092], [4.187, 5.616, 23.815], [0.684, 1.738, 22.346], [4.201, 8.424, 23.875], [8.773, 2.278, 16.823], [2.485, 5.323, 18.104], [5.939, 4.326, 23.443], [7.694, 8.424, 23.873], [5.945, 8.108, 22.052], [5.861, 0.687, 16.391], [0.436, 7.021, 20.165], [9.437, 5.584, 21.868], [2.297, 7.036, 19.409], [4.824, 0.108, 18.13], [9.447, 9.577, 23.444], [9.448, 8.106, 22.06], [4.386, 1.323, 20.246], [2.98, 8.881, 19.524], [9.848, 1.924, 15.022], [0.699, 8.421, 23.881], [4.527, 5.574, 16.527], [2.434, 6.215, 16.278], [0.787, 3.487, 15.119], [7.69, 1.74, 22.342], [5.947, 9.574, 23.444], [7.761, 6.752, 20.252], [7.871, 9.567, 19.526], [5.942, 0.332, 21.861], [7.685, 5.617, 23.821], [7.694, 6.992, 22.348], [4.191, 0.365, 23.817], [2.435, 2.852, 22.063], [9.443, 0.331, 21.857], [2.431, 5.58, 21.865], [6.053, 6.968, 18.253], [1.872, 1.92, 14.313], [4.224, 6.568, 20.224], [5.02, 4.351, 18.83], [0.688, 5.613, 23.826], [2.446, 9.574, 23.449], [7.683, 1.579, 20.345], [9.436, 2.859, 22.055], [3.006, 9.684, 15.089], [5.648, 7.292, 16.434], [9.469, 7.293, 14.454], [2.797, 2.587, 18.355], [0.973, 3.006, 18.853], [4.55, 0.624, 14.813], [8.728, 4.171, 15.795], [6.009, 9.124, 16.214], [10.488, 9.436, 19.231], [0.286, 0.559, 13.537], [0.687, 4.338, 20.036], [3.484, 2.1, 11.711], [3.95, 2.453, 13.886], [0.412, 3.143, 17.047], [7.121, 6.523, 15.68], [3.961, 3.864, 17.358], [7.344, 1.699, 15.431], [3.761, 7.681, 15.582], [0.624, 5.6, 15.628], [10.331, 3.908, 13.301], [8.115, 2.982, 13.818], [2.748, 4.082, 15.625], [0.768, 9.641, 15.131], [5.956, 5.722, 19.768]]}, "structure_after_r2SCAN": {"cell_angstrom": [10.5, 10.5, 29.0], "elements": "Si O Si O O O O O O Si O O Si O O O Si O O O Si O O O Si O O O O O Si O Si Si Si Si Si Si O O O O O Si Si O O O Si O O Si O Si Si O O Si O Si O O O O Si O O O O O Si O O O O Hf O O O O Hf O O Hf O Hf Hf O O O O O Hf O Hf O Hf O Hf Hf Hf O Hf O Hf O Hf O Hf O O Hf O O Hf O Hf O O O O O O Hf Hf Hf Hf O O O O Hf O O O O O O O O O Hf O O Y Ta O O Ta O O O O Y O O Y O O Ta O O O O Y O O Ta", "tags": "110101100111101110000000111110101111000111001001001010011001101110010001122221121222121211112112111212122211222112112211121112211222222211112212111111111111111111111111", "positions_angstrom": [[8.759, 5.165, 10.903], [8.935, 1.145, 12.476], [9.562, 9.841, 6.406], [10.276, 8.686, 12.111], [8.583, 8.67, 5.798], [10.022, 4.166, 10.696], [1.024, 2.026, 11.729], [3.155, 3.699, 7.962], [9.185, 4.072, 5.702], [3.35, 5.459, 11.394], [2.453, 0.507, 9.787], [9.827, 0.01, 10.347], [7.86, 7.359, 9.418], [2.905, 9.26, 7.694], [3.754, 8.8, 10.234], [5.901, 3.285, 10.001], [2.611, 9.468, 9.312], [1.441, 1.63, 7.397], [7.373, 2.01, 5.881], [2.531, 6.176, 7.412], [7.741, 3.559, 6.333], [5.068, 5.57, 7.691], [2.299, 7.861, 5.471], [6.284, 1.317, 8.153], [2.365, 1.813, 10.733], [1.675, 2.938, 9.72], [9.271, 8.065, 9.7], [4.745, 4.761, 11.892], [7.228, 10.139, 11.103], [8.574, 0.166, 7.423], [6.728, 8.736, 11.756], [7.752, 3.458, 7.988], [3.697, 8.516, 11.855], [6.966, 2.502, 9.055], [5.998, 3.766, 11.564], [8.485, 0.671, 11.017], [7.122, 0.737, 6.896], [2.515, 6.272, 5.794], [0.587, 4.054, 7.417], [2.735, 9.443, 12.744], [6.124, 2.754, 12.811], [3.418, 5.6, 9.794], [2.121, 0.061, 5.493], [1.067, 1.28, 5.828], [9.26, 7.585, 12.888], [4.037, 5.784, 5.317], [10.129, 0.573, 5.494], [1.232, 8.739, 9.78], [3.575, 5.255, 8.246], [0.416, 9.106, 6.918], [7.531, 4.43, 11.704], [7.108, 8.424, 6.497], [9.26, 6.339, 11.862], [5.492, 5.781, 6.131], [1.964, 9.177, 6.368], [6.758, 7.633, 10.562], [5.242, 8.737, 12.363], [1.657, 3.068, 8.134], [7.347, 8.009, 8.057], [0.654, 3.673, 11.773], [8.197, 5.766, 9.497], [6.373, 9.893, 6.338], [3.286, 6.931, 12.052], [2.024, 4.601, 11.851], [10.314, 8.978, 10.473], [0.985, 2.749, 5.119], [1.237, 5.369, 5.246], [8.065, 1.9, 10.066], [6.233, 7.219, 5.865], [6.572, 4.59, 5.805], [0.334, 4.105, 5.816], [7.794, 8.3, 12.894], [1.872, 7.427, 17.287], [2.683, 7.767, 21.842], [0.92, 2.834, 23.657], [4.432, 6.654, 22.129], [6.178, 5.247, 21.643], [1.124, 1.091, 19.74], [2.389, 10.213, 17.132], [7.936, 0.027, 23.594], [6.42, 0.16, 19.424], [4.428, 2.838, 23.656], [0.926, 0.025, 23.6], [4.426, 1.403, 22.131], [7.391, 1.009, 17.727], [0.932, 6.651, 22.136], [9.415, 7.607, 19.011], [7.924, 2.836, 23.653], [7.485, 4.013, 19.727], [9.969, 0.347, 17.32], [9.631, 2.541, 18.755], [9.449, 5.566, 18.053], [9.674, 3.986, 23.23], [5.16, 2.393, 16.158], [9.54, 0.306, 19.375], [2.67, -0.01, 21.646], [9.38, 4.464, 19.694], [9.56, 7.821, 17.01], [9.384, 5.967, 15.956], [2.674, 3.986, 23.231], [3.22, -0.002, 18.971], [6.176, 2.518, 21.836], [0.634, 9.216, 16.921], [4.424, 5.277, 23.597], [0.922, 1.4, 22.128], [4.438, 8.086, 23.657], [8.983, 2.004, 16.655], [2.818, 5.137, 17.882], [6.177, 3.987, 23.225], [7.932, 8.086, 23.655], [6.182, 7.77, 21.834], [6.099, 0.415, 16.174], [0.687, 6.718, 19.942], [9.675, 5.246, 21.65], [2.561, 6.785, 19.203], [5.032, -0.13, 17.887], [9.685, 9.239, 23.226], [9.685, 7.768, 21.842], [4.624, 1.027, 20.035], [3.279, 8.611, 19.31], [10.041, 1.711, 14.856], [0.937, 8.083, 23.663], [4.775, 5.333, 16.233], [2.682, 6.004, 16.067], [0.966, 3.275, 14.975], [7.927, 1.402, 22.124], [6.185, 9.236, 23.226], [7.983, 6.47, 20.032], [8.101, 9.268, 19.308], [6.179, -0.006, 21.643], [7.923, 5.279, 23.602], [7.932, 6.653, 22.13], [4.428, 0.027, 23.599], [2.673, 2.514, 21.845], [9.68, -0.007, 21.639], [2.668, 5.242, 21.647], [6.305, 6.68, 18.001], [2.058, 1.703, 14.195], [4.486, 6.269, 20.001], [5.328, 4.103, 18.534], [0.926, 5.275, 23.607], [2.683, 9.236, 23.231], [7.9, 1.265, 20.131], [9.674, 2.521, 21.837], [3.178, 9.5, 14.999], [5.904, 7.033, 16.188], [9.711, 7.139, 14.317], [3.061, 2.376, 18.145], [1.226, 2.682, 18.666], [4.755, 0.37, 14.638], [8.957, 3.927, 15.679], [6.306, 8.865, 16.011], [10.718, 9.143, 19.054], [0.48, 0.356, 13.395], [0.958, 4.056, 19.792], [3.631, 2.099, 11.621], [4.135, 2.266, 13.854], [0.643, 2.865, 16.878], [7.363, 6.242, 15.419], [4.206, 3.637, 17.123], [7.56, 1.476, 15.244], [3.996, 7.493, 15.394], [0.841, 5.377, 15.472], [10.424, 3.794, 13.212], [8.272, 2.842, 13.712], [2.954, 3.87, 15.418], [0.943, 9.431, 14.976], [6.222, 5.45, 19.546]]}, "run_times": ["melt and quench of 2 cells with the learned potential PET-MAD, 64 runs (168 atoms): 2,266 to 6,217 s each on 4 vCPUs (AMD EPYC, Intel Xeon).", "r²SCAN relaxation, 128 runs (168 atoms): 132 to 744 s each on 16 vCPUs (AMD EPYC, Intel Xeon).", "HSE06 single point, 4 runs (168 atoms): 416 to 631 s each on 16 vCPUs (AMD EPYC)."]}